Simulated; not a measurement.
{"material": "Fm-3m Pd(111) on Pm-3m CuAu₃(111)", "family": "joints between two conductors", "design": {"substrate": "CuAu3", "film": "Pd", "fit": 1}, "method": "One abrupt interface between two stoichiometric slabs in vacuum, at 0 K, with the film strained to the substrate. Indices are on the axes of each space group's standard setting. Each crystal was relaxed beforehand in r²SCAN+rVV10 in VASP. The learned potential PET-MAD ranked its faces and endings, and with D3 chose the arrangement, and but for magnetic metals and some other magnets set the film's thinning and inner displacements and each slab's far face, which DFT holds as they are. r²SCAN+rVV10 in our DFT code (PAW, 480 eV, dipole correction) relaxed up to 6 Å on each side of the interface, and the same atoms of each slab alone, for up to three pairs of endings. The values are those of the pair with the highest work of separation less the cost of its two cuts, which is the potential's less what the bare slabs gain in DFT.", "check_against_measurements": {"summary": "The works were compared with published values for 30 pairs. The 6 pairs of solid elements, whose values rest on estimated surface energies, were 0.27 J/m² off (root mean square), but the 24 of a metal on a carbide, nitride or boride, mostly measured as liquid drops and then raised by 28% (the median by which the solid metals' calculated surface energies exceed their liquids' measured surface tensions), were 1.3 J/m² too high on average, and their differences hardly beat predicting none (1.15 against 1.26 J/m²). The work functions of 41 faces, nearly all of elements, were 0.31 eV off, and 0.11 eV too low on average. Works between other compounds, and the distance, are unchecked. About a fifth of the library was added after this comparison: most of its magnets, ordered alloys and semimetals, every crystal of over 24 atoms, and those with Pr, Nd or a noble gas.", "properties": {"work of separation": {"bar": "missed, with an error in a change of 1.18 J/m², against a bar of 0.45 and 1.44 for predicting no change", "least_change_taken_as_resolved": "1.45 J/m²"}, "contact potential": {"bar": "missed, with an error in a change of 0.41 eV, against a bar of 0.30 and 0.82 for predicting no change", "least_change_taken_as_resolved": "0.45 eV"}}}, "warnings": ["Nothing tests whether the two crystals would react, or whether this interface could be grown. Other faces, endings or oxygen contents can give very different values."], "substrate": {"formula": "CuAu3", "space_group": "Pm-3m", "lattice_lengths_A": [3.999, 3.999, 3.999], "face": "(111)", "cells_in_the_ending": 1, "outer_planes_before_relaxing": "CuAu₃, CuAu₃ at 2.3 Å", "bare_work_function_eV": 5.17}, "film": {"formula": "Pd", "space_group": "Fm-3m", "lattice_lengths_A": [3.897, 3.897, 3.897], "face": "(111)", "cells_in_the_ending": 1, "outer_planes_before_relaxing": "Pd, Pd at 2.3 Å", "note": "The lattice lengths are the unstrained crystal's, and the bare levels the strained film's.", "bare_work_function_eV": 5.26}, "fit": "4 cells of Pd(111) on 1 of CuAu₃(111), with [1-10] along [10-1], in 27.7 Å² and 44 atoms; the film is strained by +2.6% and +2.6% in the plane and −2.2% along its normal", "values": {"work_of_separation_J_per_m2": 3.46, "shortest_distance_across_A": 2.69, "contact_potential_eV": 0.09}, "standard_errors": {}, "definitions": {"work_of_separation_J_per_m2": "The energy to part the interface into two relaxed slabs, with the film still strained.", "shortest_distance_across_A": "The shortest distance between an atom of the substrate and one of the film.", "contact_potential_eV": "The film's work function less the substrate's, on the bare faces that join."}, "search": ["the learned potential PET-MAD, with D3's dispersion, relaxed 32 placings, and has a work of separation of 3.51 J/m² for this one", "CuAu₃ ends, before relaxing and in one cell of its face, in CuAu₃, CuAu₃ at 2.3 Å"], "other_endings": [], "bonding": "shortest distance across 2.69 Å (Pd–Cu, the film's atom first); contacts within 1.17 times their covalent radii and 0.7 Å of both atoms' shortest: Pd–Cu 10.8 per nm² at 2.69–2.70 Å, Pd–Au 32.5 per nm² at 2.76–2.80 Å", "structure": {"cell_A": [[5.655, 0.0, 0.0], [-2.828, 4.897, 0.0], [0.0, 0.0, 35.84]], "symbols": "Cu Au Au Au Cu Au Au Au Cu Au Au Au Cu Au Au Au Cu Au Au Au Pd Pd Pd Pd Pd Pd Pd Pd Pd Pd Pd Pd Pd Pd Pd Pd Pd Pd Pd Pd Pd Pd Pd Pd", "substrate_atoms": 20, "positions_from_the_learned_potential_A": [[0.0, 3.27, 6.89], [4.26, 0.8, 6.71], [2.83, 3.29, 6.71], [1.4, 0.81, 6.71], [5.65, 0.0, 9.06], [1.42, 2.45, 9.09], [2.83, 0.01, 9.09], [4.23, 2.45, 9.09], [2.83, 1.63, 11.39], [-1.41, 4.08, 11.39], [-0.0, 1.63, 11.39], [1.41, 4.08, 11.39], [-0.01, 3.27, 13.68], [4.24, 0.82, 13.68], [2.82, 3.27, 13.68], [1.41, 0.81, 13.68], [2.81, 4.89, 16.04], [1.39, 2.45, 15.96], [-0.01, 4.88, 15.97], [-1.42, 2.45, 15.97], [-0.02, 4.89, 29.13], [4.22, 0.8, 26.93], [-0.02, 1.62, 24.77], [-0.02, 4.89, 22.59], [4.23, 0.81, 20.41], [2.81, 1.63, 18.25], [2.81, 4.89, 29.13], [1.39, 0.8, 26.93], [2.8, 1.62, 24.77], [2.81, 4.89, 22.59], [1.39, 0.81, 20.41], [-0.02, 1.61, 18.21], [1.39, 2.44, 29.13], [2.8, 3.25, 26.93], [-1.44, 4.07, 24.77], [1.39, 2.44, 22.59], [2.81, 3.26, 20.41], [1.41, 4.08, 18.21], [4.22, 2.44, 29.13], [-0.02, 3.25, 26.93], [1.39, 4.07, 24.77], [4.22, 2.44, 22.59], [-0.02, 3.26, 20.41], [-1.44, 4.08, 18.21]], "relaxed_positions_A": [[0.0, 3.27, 6.89], [4.26, 0.8, 6.71], [2.83, 3.29, 6.71], [1.4, 0.81, 6.71], [5.65, 0.0, 9.06], [1.42, 2.45, 9.09], [2.83, 0.01, 9.09], [4.23, 2.45, 9.09], [2.83, 1.63, 11.39], [-1.41, 4.08, 11.39], [0.0, 1.63, 11.39], [1.41, 4.08, 11.39], [-0.01, 3.27, 13.68], [4.23, 0.82, 13.68], [2.82, 3.27, 13.68], [1.4, 0.82, 13.68], [2.81, 4.9, 16.03], [1.39, 2.45, 15.96], [-0.02, 4.88, 15.96], [-1.42, 2.46, 15.96], [-0.01, 4.89, 29.13], [4.23, 0.8, 26.93], [-0.02, 1.62, 24.76], [-0.02, 4.89, 22.59], [4.22, 0.81, 20.4], [2.81, 1.63, 18.22], [2.81, 4.89, 29.13], [1.4, 0.8, 26.93], [2.81, 1.62, 24.76], [2.81, 4.89, 22.59], [1.39, 0.81, 20.4], [-0.02, 1.61, 18.19], [1.4, 2.44, 29.13], [2.81, 3.25, 26.93], [-1.43, 4.07, 24.76], [1.39, 2.44, 22.59], [2.8, 3.27, 20.4], [1.42, 4.09, 18.19], [4.23, 2.44, 29.13], [-0.02, 3.25, 26.93], [1.4, 4.07, 24.76], [4.22, 2.44, 22.59], [-0.02, 3.26, 20.4], [-1.45, 4.09, 18.19]], "largest_force_eV_per_A": 0.015}, "run_times": ["structure search with the learned potential PET-MAD and D3 (44 atoms): 93 s on 16 vCPUs (AMD EPYC).", "r²SCAN+rVV10 relaxation of a slab in our DFT code, 3 runs (20 to 44 atoms): 23 to 211 s each on 16 vCPUs (AMD EPYC, Intel Xeon).", "r²SCAN+rVV10 single point of a slab in our DFT code, 3 runs (20 to 44 atoms): 24 to 153 s each on 16 vCPUs (AMD EPYC, Intel Xeon)."]}